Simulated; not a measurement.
{"formula": "Ba2SrSeO6", "space_group": "Fm-3m", "property": "point defect", "of": {"defect": "F on O's site"}, "method": {"name": "r²SCAN supercell at one k-point, searched from several starting structures in PBEsol, relaxed in VASP, given its energies by single points in our DFT code, corrected for its size, and set against HSE06's band edges", "program": "VASP 6.6.1 for the supercells' structures, with our DFT code for their energies, our DFT code for the band edges and the permittivity, and pydefect 0.10.1 for the correction", "known_error": "Twenty donors' levels were 0.15 eV from measured ones on average, but the seven deeper than 0.1 eV were 0.4 off and the worst 1.4; formation energies were 0.5 eV off for Schottky and Frenkel pairs, nearly all in halides, and a like calculation of neutral oxygen vacancies was 0.8 eV off. All those tests but the oxygen vacancies' had VASP's energies for the supercells, and not our DFT code's. The cells weren't relaxed again in our DFT code, which would usually change the energies only slightly. A capture's relaxation and emission peak are more sensitive to that."}, "notes": ["Charges from +1 to −1 were calculated, in a supercell of 60 atoms whose images lie 10.3 Å apart. There, at one mean-value k-point, away from Γ, VASP relaxed eight defect structures with PBEsol, and then, with r²SCAN, the best at each charge that the defect held. A relaxation stops, often at its first step in the second functional, once it is predicted to gain under 4 meV more in the first or 8 meV in the second, and that gain is counted. One that runs out of steps may have up to 50 meV left. The size correction (after Kumagai and Oba) uses a static permittivity of 16.8.", "The remaining notes are on the crystal's structure and ground state.", "The gap in r²SCAN is typically 20 to 30% too narrow, by our tests."], "caution": "Some of these results are doubtful; see the notes after them.", "structure": {"cell": {"a": 8.379}, "sites": [["Ba", "8c", 0.25, 0.25, 0.25], ["Sr", "4a", 0, 0, 0], ["Se", "4b", 0.5, 0.5, 0.5], ["O", "24e", 0.2838, 0, 0]], "relaxed_in": "r²SCAN", "starting_structure": "a calculated one from the Materials Project"}, "values": {"host_band_gap_eV": 4.57, "stable_charges": [1, 0, -1], "transition_levels": [{"charges": "+1/0", "above_valence_band_eV": 3.0, "below_conduction_band_eV": 1.56}, {"charges": "0/-1", "above_valence_band_eV": 3.06, "below_conduction_band_eV": 1.51}], "formation_energy_with_fermi_level_at_valence_band_top_eV": {"+1": -0.84, "0": 2.16, "-1": 5.22}, "formation_energy_with_fermi_level_in_mid_gap_eV": 1.44, "growth_for_these_energies": {"favours_the_defect": "most", "chemical_potentials_from_elements_at_0_K_eV": {"F": -3.94, "O": -1.12}, "in_equilibrium_with": ["solid SrO from the Materials Project", "solid BaF₂ from the Materials Project", "solid BaSeO₃ from the Materials Project"]}, "unpaired_electrons": {"+1": 0, "0": 1, "-1": 0}, "capture_of_a_carrier": {"charge_before": 0, "captures": "hole", "zero_phonon_line_eV": 3.0, "relaxation_energy_eV": 1.55, "mean_phonon_energy_meV": 62, "huang_rhys_factor": 24.9, "classical_barrier_to_nonradiative_capture_eV": 0.34, "emission_peak_if_radiative_eV": 1.46, "emission_width_at_300_K_eV": 0.8}}, "ground_state": {"method": "r²SCAN", "program": "our DFT code", "energy_above_hull_meV_per_atom": 0, "magnetic_order": "none"}, "notes_on_the_results": {"notes": ["Aligned by the mean electrostatic potential, HSE06's valence-band top lies 0.82 eV below r²SCAN's, and its conduction-band bottom 0.38 eV above r²SCAN's, whose gap is 3.37 eV with the supercell's settings. Unless it is said below, a deep level stays put while those edges move, so its depth changes by that edge's shift.", "The formation energies and levels are from single points in our DFT code with r²SCAN, at the same k-point, on the structures that VASP relaxed: the perfect cell's and the defect's at charges of +1, 0 and −1. The elements' energies are our DFT code's too, as the chemical potentials are. The structures, the spins, the orbitals that decide which states count and the relaxation that follows a capture are VASP's. So are r²SCAN's own gap and band edges above, and the energy by which the perfect crystal traps a carrier, which therefore compares only roughly with the energies here.", "At a charge of +1, it has 1 Se at 2.14 Å, 1 Sr at 2.31 Å, 3 O at 2.61 Å and 4 Ba at 3.00 to 3.03 Å, where O had 1 Se at 1.81 Å, 1 Sr at 2.38 Å, 3 O at 2.56 Å and 4 Ba at 2.98 Å. At a charge of 0, with one unpaired electron and 90% of the atoms' spin on one Se and four O, it has 1 Sr at 2.23 Å, 1 Se at 2.39 Å and 2 Ba at 2.72 Å, where O had 1 Se at 1.81 Å and 1 Sr at 2.38 Å, and lies 0.5 Å off the site. At a charge of −1, it has 1 Sr at 2.22 Å, 1 Se at 2.43 Å and 2 Ba at 2.64 Å, where O had 1 Se at 1.81 Å and 1 Sr at 2.38 Å, and lies 0.7 Å off the site.", "At a charge of 0 the defect can capture a hole from the valence-band top, which frees 3.00 eV. The atoms then move, by 4.1 amu^½ Å in mass-weighted distance, and give 1.55 eV to phonons, so the emission peaks at 1.46 eV. Of that relaxation, 0.35 eV is the correction for the cell's size, mostly for the ions' polarisation beyond it. The motion and its forces are only those within the cell. By the forces that set off that motion, the phonons' mean energy is 62 meV, and so the Huang–Rhys factor is 25. That makes the band 0.73 eV wide at half its height in the cold, and 0.80 eV at 300 K. The two states' parabolas cross 0.34 eV up, which is the classical barrier to capture without light. Any error in HSE06's gap passes into these energies. Stiff modes rule the phonons' mean energy, so the Huang–Rhys factor is a lower bound. The hole is taken from its band's edge, though by this method it first traps itself in this crystal, by 0.49 eV, which would lower the zero-phonon line by as much. In our tests in GaN, this method's emission peaks were 0.15 to 0.9 eV too low.", "F₂ and O₂ are taken as no richer than at 1000 K and 1 bar, and all else is at 0 K. With the Fermi level less than 0.84 eV above the valence-band top its energy is below zero, so it would form until it had pushed the Fermi level back. The supercell's shape and volume were held, and the strain around this F reaches its images, so the formation energies may be too high or too low.", "The charge 0 is stable by only 0.03 eV, which is within this method's error, so it may not be stable at all. Only the nearest neighbours are listed, so longer bonds may be left out. HSE06 often makes so wide a gap too narrow, by a few tenths of an eV or, in the widest, by over 2 eV, so levels may lie further from one edge or both than is given, and one just inside the true gap may be missed. The edges' error also passes into the formation energies of charged states, and of those with a shallow or localised carrier."]}, "run_times": {"this_property": ["Our DFT code, r²SCAN single point, 5 runs: from 4 s (10 atoms, 4×4×4 k-mesh) to 58 s (60 atoms, 1 k-point, spin-polarised) on 4 vCPUs, summing to 2.4 min.", "Our DFT code, HSE06 single point with band energies (10 atoms, 4×4×4 k-mesh, bands at 1 k-point): 20 s on 16 vCPUs (Intel Xeon).", "Our DFT code, r²SCAN single point with band energies (10 atoms, 5×5×5 k-mesh, bands at 4 k-points): 9 s on 4 vCPUs (Intel Xeon).", "Our DFT code, r²SCAN DFPT Γ-point phonons, permittivity and Born charges with their ground state (10 atoms, 4×4×4 k-mesh, further k-points of its own for the field's response): 54 s on 4 vCPUs (Intel Xeon Platinum 8488C).", "pydefect, finite-size charge corrections, 9 runs: 1 to 2 s each on 4 vCPUs (AMD EPYC), summing to 13 s.", "Its runs, timed or not, include those on the perfect crystal, and any on an element, but not those behind its hull of competing phases."]}}